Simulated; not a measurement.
{"series": "XPS lines: F at the O vacancy of amorphous InGaZnO₄ in a stack of amorphous SiO₂ on amorphous InGaZnO₄ (model 2), by its depth at interface 2, amorphous InGaZnO₄ over amorphous SiO₂", "what_changes": "its depth, and with it the local bonds and strain, which differ from site to site. The atom with the hole differs too, as each member says", "about": "These values are gathered from the members' own records, and the series may have further members that aren't given here. A pair of members is compared in the methods that have both. The methods disagree on it if two put it in opposite orders, each by more than any stated margin, and it's otherwise too close to tell if one is within that margin. Signs are counted likewise. A percentage is null where the mean size is within the margin. Agreement between methods doesn't show that they're right.", "quantities": [{"quantity": "the added atom's F 1s binding energy from the valence edge of amorphous InGaZnO₄, in eV, with the defect in charge +1", "methods_and_checks": ["XPS binding energies by ΔSCF in VASP 6.6.1, with plane waves to 420 eV and PAW potentials, in the screened hybrid HSE06, the meta-GGA r²SCAN and the GGA PBEsol, each self-consistent. A binding energy is the total energy with one core electron taken from one atom, less the ground state's, with the atoms held. The valence electrons relax about the hole. The hole is spherical and has no spin, and the other core electrons are frozen, so there are no multiplets, spin–orbit splittings, satellites or widths. The structures were relaxed beforehand in our DFT code's HSE06. The runs have the one k-point (¼, ¼, ¼). The electron leaves the cell, and the hole's periodic images are removed by this study's own solution of Komsa and Pasquarello's model, with the layers' calculated optical permittivities. That leaves a lone hole at its nearest interface, with the thick layer on each side going on for ever, and with any layer of under 8.5 Å between them as it is. No layer has free carriers. The defect has the lowest form that a search found near its site, from starts that were built by rule or proposed by learned potentials. It's named as it was built, and its bonds show what it became. Only a few of the added and near atoms have a hole. Most near ones were picked for a bond to an added atom or for the largest change of their potential in our DFT code, so they aren't typical. Each charge has the spin that a search for lower electronic states found in our DFT code, and keeps it with the hole. Of the charges that stayed at the defect, those given are up to three that HSE06 has lowest as the Fermi level crosses the upper half of the gap of amorphous InGaZnO₄, with the one at its top, and the neutral one of a bare O vacancy. None under −4 was tried, and those over +4 only for some impurities and added protons. The defect's own images are removed by that model too, with static permittivities, and its cell is lined up with the clean stack at the far atoms. Each binding energy is calculated as a difference from the same line in a gas, and put on an absolute scale by the measured F 1s at 694.23 eV in HF (as given in Huang, J. Chem. Theory Comput., 20, 7990, 2024). A shift uses no measured value. The valence edge of amorphous InGaZnO₄ is its bulk's, at the layer's middle in the clean stack, in each functional's own bands, and a crystal's includes spin–orbit coupling. Its distance from this cell's last filled level is our DFT code's, with r²SCAN's for PBEsol. A measurement from the Fermi level is higher by that level's height over the edge. Against measurements, this study's HSE06 values (r²SCAN's at metals) were off on average by 0.32 eV (28.4%) in 55 shifts of atoms at interfaces or defects (with the right sign in 50 of the 51 of 0.3 eV or more), 0.33 eV (12.1%) in 16 shifts between layers (with the right sign in 16 of the 16 of 0.3 eV or more) and 0.42 eV (42% of a typical shift of 1 eV) in 38 lines counted from another element's or from a metal's Fermi level. Our marks are 25% with nine right signs in ten for each of the first two groups, and 0.5 eV for the third. By those, the first misses. Without GeO₂'s values, whose miss led us to change Ge's PAW file, the first group was 0.29 eV (26.6%) off, and the first misses. 49 more measured values have no calculated one. A measured peak's assignment to a bonding is itself often inferred, and some were measured on another shell, as Ga's and Ge's 3d. As a test of the frozen core, HSE06's shifts between gas molecules were set against all-electron ΔSCF in PySCF: F 1s was, on average over 9 shifts, 0.05 eV (3%) off, mostly too large. Each value is one atom's, in one small model, and atoms of one bonding differ by a few tenths of an eV in a glass. The core is frozen but for the hole."], "members": [{"member": "a vacancy of O, with F (built at O68), 1.9 Å into the amorphous InGaZnO₄ from interface 2: F246, added, with bonds to two In", "HSE06": 682.65, "r²SCAN": 683.52, "PBEsol": 683.57}, {"member": "a vacancy of O, with F (built at O70), 3.5 Å into the amorphous InGaZnO₄ from interface 2: F246, added, with bonds to one Ga, one In and one Zn", "HSE06": 683.51, "r²SCAN": 684.32, "PBEsol": 684.32}], "agreement": {"margin": 0.1, "all methods": {"on_each_member's_sign": {"agree": 2, "disagree": 0}, "on_each_pair's_order": {"agree": 1, "disagree": 0}}, "r²SCAN against HSE06": {"on_each_member's_sign": {"agree": 2, "disagree": 0}, "on_each_pair's_order": {"agree": 1, "disagree": 0}, "mean_difference": 0.84, "mean_absolute_difference_as_percent_of_the_mean_size": 0.1, "mean_absolute_difference_in_changes_between_members_as_percent_of_their_mean_size": 7.0}, "PBEsol against HSE06": {"on_each_member's_sign": {"agree": 2, "disagree": 0}, "on_each_pair's_order": {"agree": 1, "disagree": 0}, "mean_difference": 0.865, "mean_absolute_difference_as_percent_of_the_mean_size": 0.1, "mean_absolute_difference_in_changes_between_members_as_percent_of_their_mean_size": 12.8}}}, {"quantity": "the change that the defect makes in an atom's In 3d binding energy, in eV, with the defect in charge +1", "methods_and_checks": ["XPS binding energies by ΔSCF in VASP 6.6.1, with plane waves to 420 eV and PAW potentials, in the screened hybrid HSE06, the meta-GGA r²SCAN and the GGA PBEsol, each self-consistent. A binding energy is the total energy with one core electron taken from one atom, less the ground state's, with the atoms held. The valence electrons relax about the hole. The hole is spherical and has no spin, and the other core electrons are frozen, so there are no multiplets, spin–orbit splittings, satellites or widths. The structures were relaxed beforehand in our DFT code's HSE06. The runs have the one k-point (¼, ¼, ¼). The electron leaves the cell, and the hole's periodic images are removed by this study's own solution of Komsa and Pasquarello's model, with the layers' calculated optical permittivities. That leaves a lone hole at its nearest interface, with the thick layer on each side going on for ever, and with any layer of under 8.5 Å between them as it is. No layer has free carriers. The defect has the lowest form that a search found near its site, from starts that were built by rule or proposed by learned potentials. It's named as it was built, and its bonds show what it became. Only a few of the added and near atoms have a hole. Most near ones were picked for a bond to an added atom or for the largest change of their potential in our DFT code, so they aren't typical. Each charge has the spin that a search for lower electronic states found in our DFT code, and keeps it with the hole. Of the charges that stayed at the defect, those given are up to three that HSE06 has lowest as the Fermi level crosses the upper half of the gap of amorphous InGaZnO₄, with the one at its top, and the neutral one of a bare O vacancy. None under −4 was tried, and those over +4 only for some impurities and added protons. The defect's own images are removed by that model too, with static permittivities, and its cell is lined up with the clean stack at the far atoms. Each binding energy is calculated as a difference from the same line in a gas. A shift uses no measured value. The valence edge of amorphous InGaZnO₄ is its bulk's, at the layer's middle in the clean stack, in each functional's own bands, and a crystal's includes spin–orbit coupling. Its distance from this cell's last filled level is our DFT code's, with r²SCAN's for PBEsol. A measurement from the Fermi level is higher by that level's height over the edge. Against measurements, this study's HSE06 values (r²SCAN's at metals) were off on average by 0.32 eV (28.4%) in 55 shifts of atoms at interfaces or defects (with the right sign in 50 of the 51 of 0.3 eV or more), 0.33 eV (12.1%) in 16 shifts between layers (with the right sign in 16 of the 16 of 0.3 eV or more) and 0.42 eV (42% of a typical shift of 1 eV) in 38 lines counted from another element's or from a metal's Fermi level. Our marks are 25% with nine right signs in ten for each of the first two groups, and 0.5 eV for the third. By those, the first misses. Without GeO₂'s values, whose miss led us to change Ge's PAW file, the first group was 0.29 eV (26.6%) off, and the first misses. 49 more measured values have no calculated one. A measured peak's assignment to a bonding is itself often inferred, and some were measured on another shell, as Ga's and Ge's 3d. Of the shifts in the first two groups, In's 2 were 0.20 eV (41%) off, too small. As a test of the frozen core, HSE06's shifts between gas molecules were set against all-electron ΔSCF in PySCF: In 3d was, in one shift, within 0.01 eV (1%). Each value is one atom's, in one small model, and atoms of one bonding differ by a few tenths of an eV in a glass. The core is frozen but for the hole."], "members": [{"member": "a vacancy of O, with F (built at O68), 1.9 Å into the amorphous InGaZnO₄ from interface 2: In39, bonded to the added F, with bonds to five O and one F", "HSE06": 0.4, "r²SCAN": 0.38, "PBEsol": 0.36}, {"member": "a vacancy of O, with F (built at O70), 3.5 Å into the amorphous InGaZnO₄ from interface 2: In39, bonded to the added F, with bonds to five O and one F", "HSE06": 0.75, "r²SCAN": 0.7, "PBEsol": 0.62}], "agreement": {"margin": 0.1, "all methods": {"on_each_member's_sign": {"agree": 2, "disagree": 0}, "on_each_pair's_order": {"agree": 1, "disagree": 0}}, "r²SCAN against HSE06": {"on_each_member's_sign": {"agree": 2, "disagree": 0}, "on_each_pair's_order": {"agree": 1, "disagree": 0}, "mean_difference": -0.035, "mean_absolute_difference_as_percent_of_the_mean_size": 6.1, "mean_absolute_difference_in_changes_between_members_as_percent_of_their_mean_size": 8.6}, "PBEsol against HSE06": {"on_each_member's_sign": {"agree": 2, "disagree": 0}, "on_each_pair's_order": {"agree": 1, "disagree": 0}, "mean_difference": -0.085, "mean_absolute_difference_as_percent_of_the_mean_size": 14.8, "mean_absolute_difference_in_changes_between_members_as_percent_of_their_mean_size": 25.7}}}, {"quantity": "the change that the defect makes in an atom's O 1s binding energy, in eV, with the defect in charge +1", "methods_and_checks": ["XPS binding energies by ΔSCF in VASP 6.6.1, with plane waves to 420 eV and PAW potentials, in the screened hybrid HSE06, the meta-GGA r²SCAN and the GGA PBEsol, each self-consistent. A binding energy is the total energy with one core electron taken from one atom, less the ground state's, with the atoms held. The valence electrons relax about the hole. The hole is spherical and has no spin, and the other core electrons are frozen, so there are no multiplets, spin–orbit splittings, satellites or widths. The structures were relaxed beforehand in our DFT code's HSE06. The runs have the one k-point (¼, ¼, ¼). The electron leaves the cell, and the hole's periodic images are removed by this study's own solution of Komsa and Pasquarello's model, with the layers' calculated optical permittivities. That leaves a lone hole at its nearest interface, with the thick layer on each side going on for ever, and with any layer of under 8.5 Å between them as it is. No layer has free carriers. The defect has the lowest form that a search found near its site, from starts that were built by rule or proposed by learned potentials. It's named as it was built, and its bonds show what it became. Only a few of the added and near atoms have a hole. Most near ones were picked for a bond to an added atom or for the largest change of their potential in our DFT code, so they aren't typical. Each charge has the spin that a search for lower electronic states found in our DFT code, and keeps it with the hole. Of the charges that stayed at the defect, those given are up to three that HSE06 has lowest as the Fermi level crosses the upper half of the gap of amorphous InGaZnO₄, with the one at its top, and the neutral one of a bare O vacancy. None under −4 was tried, and those over +4 only for some impurities and added protons. The defect's own images are removed by that model too, with static permittivities, and its cell is lined up with the clean stack at the far atoms. Each binding energy is calculated as a difference from the same line in a gas, and put on an absolute scale by the measured O 1s at 539.9 eV in H₂O (as given in Huang, J. Chem. Theory Comput., 20, 7990, 2024). A shift uses no measured value. The valence edge of amorphous InGaZnO₄ is its bulk's, at the layer's middle in the clean stack, in each functional's own bands, and a crystal's includes spin–orbit coupling. Its distance from this cell's last filled level is our DFT code's, with r²SCAN's for PBEsol. A measurement from the Fermi level is higher by that level's height over the edge. Against measurements, this study's HSE06 values (r²SCAN's at metals) were off on average by 0.32 eV (28.4%) in 55 shifts of atoms at interfaces or defects (with the right sign in 50 of the 51 of 0.3 eV or more), 0.33 eV (12.1%) in 16 shifts between layers (with the right sign in 16 of the 16 of 0.3 eV or more) and 0.42 eV (42% of a typical shift of 1 eV) in 38 lines counted from another element's or from a metal's Fermi level. Our marks are 25% with nine right signs in ten for each of the first two groups, and 0.5 eV for the third. By those, the first misses. Without GeO₂'s values, whose miss led us to change Ge's PAW file, the first group was 0.29 eV (26.6%) off, and the first misses. 49 more measured values have no calculated one. A measured peak's assignment to a bonding is itself often inferred, and some were measured on another shell, as Ga's and Ge's 3d. Of the shifts in the first two groups, O's 12 were 0.50 eV (32.1%) off. As a test of the frozen core, HSE06's shifts between gas molecules were set against all-electron ΔSCF in PySCF: O 1s was, on average over 15 shifts, 0.02 eV (1%) off. Each value is one atom's, in one small model, and atoms of one bonding differ by a few tenths of an eV in a glass. The core is frozen but for the hole."], "members": [{"member": "a vacancy of O, with F (built at O68), 1.9 Å into the amorphous InGaZnO₄ from interface 2: O73, 3.1 Å from the defect's centre, with bonds to one Ga, one In and one Zn", "HSE06": 0.64, "r²SCAN": 0.62, "PBEsol": 0.59}, {"member": "a vacancy of O, with F (built at O70), 3.5 Å into the amorphous InGaZnO₄ from interface 2: O238, 2.9 Å from the defect's centre, with bonds to two Zn, one Ga and one In", "HSE06": 0.58, "r²SCAN": 0.54, "PBEsol": 0.49}], "agreement": {"margin": 0.1, "all methods": {"on_each_member's_sign": {"agree": 2, "disagree": 0}, "on_each_pair's_order": {"agree": 0, "disagree": 0, "too_close_to_tell": 1}}, "r²SCAN against HSE06": {"on_each_member's_sign": {"agree": 2, "disagree": 0}, "on_each_pair's_order": {"agree": 0, "disagree": 0, "too_close_to_tell": 1}, "mean_difference": -0.03, "mean_absolute_difference_as_percent_of_the_mean_size": 4.9, "mean_absolute_difference_in_changes_between_members_as_percent_of_their_mean_size": null}, "PBEsol against HSE06": {"on_each_member's_sign": {"agree": 2, "disagree": 0}, "on_each_pair's_order": {"agree": 0, "disagree": 0, "too_close_to_tell": 1}, "mean_difference": -0.07, "mean_absolute_difference_as_percent_of_the_mean_size": 11.5, "mean_absolute_difference_in_changes_between_members_as_percent_of_their_mean_size": null}}}]}